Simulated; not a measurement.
{"material": "I4₁md TaP(101) on C2/m CuAl(10-1)", "family": "joints between two conductors", "design": {"substrate": "CuAl", "film": "TaP", "fit": 1}, "method": "One abrupt interface between two stoichiometric slabs in vacuum, at 0 K, with the film strained to the substrate. Indices are on the axes of each space group's standard setting. Each crystal was relaxed beforehand in r²SCAN+rVV10 in VASP. The learned potential PET-MAD ranked its faces and endings, and with D3 chose the arrangement, and but for magnetic metals and some other magnets set the film's thinning and inner displacements and each slab's far face, which DFT holds as they are. r²SCAN+rVV10 in our DFT code (PAW, 480 eV, dipole correction) relaxed up to 6 Å on each side of the interface, and the same atoms of each slab alone, for up to three pairs of endings. The values are those of the pair with the highest work of separation less the cost of its two cuts, which is the potential's less what the bare slabs gain in DFT.", "check_against_measurements": {"summary": "The works were compared with published values for 30 pairs. The 6 pairs of solid elements, whose values rest on estimated surface energies, were 0.27 J/m² off (root mean square), but the 24 of a metal on a carbide, nitride or boride, mostly measured as liquid drops and then raised by 28% (the median by which the solid metals' calculated surface energies exceed their liquids' measured surface tensions), were 1.3 J/m² too high on average, and their differences hardly beat predicting none (1.15 against 1.26 J/m²). The work functions of 41 faces, nearly all of elements, were 0.31 eV off, and 0.11 eV too low on average. Works between other compounds, and the distance, are unchecked. About a fifth of the library was added after this comparison: most of its magnets, ordered alloys and semimetals, every crystal of over 24 atoms, and those with Pr, Nd or a noble gas.", "properties": {"work of separation": {"bar": "missed, with an error in a change of 1.18 J/m², against a bar of 0.45 and 1.44 for predicting no change", "least_change_taken_as_resolved": "1.45 J/m²"}, "contact potential": {"bar": "missed, with an error in a change of 0.41 eV, against a bar of 0.30 and 0.82 for predicting no change", "least_change_taken_as_resolved": "0.45 eV"}}}, "warnings": ["Nothing tests how far the two crystals would react in time, or whether this interface could be grown. Other faces, endings or oxygen contents can give very different values."], "caution": "Some of these results are doubtful; see the notes after them.", "substrate": {"formula": "CuAl", "space_group": "C2/m", "lattice_lengths_A": [11.932, 4.062, 6.834], "face": "(10-1)", "cells_in_the_ending": 1, "outer_planes_before_relaxing": "CuAl, Al at 0.5 Å, Cu₃Al at 1.3 Å, Al at 2.1 Å", "on_the_relaxed_bare_face": "each element's outermost atom lies at a depth of 0.0 Å for Al and 0.2 Å for Cu", "bare_work_function_eV": 4.53}, "film": {"formula": "TaP", "space_group": "I4_1md", "lattice_lengths_A": [3.318, 3.318, 11.35], "face": "(101)", "cells_in_the_ending": 1, "outer_planes_before_relaxing": "P, Ta at 0.5 Å, Ta at 1.3 Å, P at 2.4 Å", "on_the_relaxed_bare_face": "each element's outermost atom lies at a depth of 0.0 Å for P and 0.6 Å for Ta", "note": "The lattice lengths are the unstrained crystal's, and the bare levels the strained film's.", "bare_work_function_eV": 4.77}, "fit": "6 cells of TaP(101) on 3 of CuAl(10-1), with [010] along [101], in 119.4 Å² and 216 atoms; the film is strained by +3.1% and −1.6% in the plane and −0.2% along its normal", "values": {"work_of_separation_J_per_m2": 2.65, "shortest_distance_across_A": 2.24, "contact_potential_eV": 0.24}, "standard_errors": {"work_of_separation_J_per_m2": 0.03, "contact_potential_eV": 0.09, "shortest_distance_across_A": 0.03}, "definitions": {"work_of_separation_J_per_m2": "The energy to part the interface into two relaxed slabs, with the film still strained.", "shortest_distance_across_A": "The shortest distance between an atom of the substrate and one of the film.", "contact_potential_eV": "The film's work function less the substrate's, on the bare faces that join.", "standard_errors": "Rough allowances for tied endings, a field in a slab, charge in r²SCAN's bands or a semimetal's gap on the k-mesh. They aren't statistical, and leave out the method's own error."}, "search": ["the learned potential PET-MAD, with D3's dispersion, relaxed 48 placings of 6 pairs of endings, and has a work of separation of 2.98 J/m² for this one", "CuAl ends, before relaxing and in one cell of its face, in CuAl, Al at 0.5 Å, Cu₃Al at 1.3 Å, Al at 2.1 Å", "TaP ends, before relaxing and in one cell of its face, in P, Ta at 0.5 Å, Ta at 1.3 Å, P at 2.4 Å"], "other_endings": ["in the same DFT with CuAl ending in Al, CuAl at 0.9 Å, Al at 1.3 Å, Cu₃Al at 2.1 Å, which ranks 0.08 J/m² behind: contact potential +0.41 eV and work of separation 2.59 J/m², with a bare work function of 4.36 eV for CuAl and P–Al nearest across (its joined cell's furthest atom, of Al, moved 1.53 Å; less sure, for a rearranged joined cell and a rearranged bare slab)", "in the same DFT with CuAl ending in Cu, Al at 0.3 Å, Cu₃Al at 1.1 Å, Al at 1.9 Å, which ranks 0.22 J/m² behind: contact potential +0.39 eV and work of separation 2.47 J/m², with a bare work function of 4.38 eV for CuAl and P–Cu nearest across (its joined cell's furthest atom, of Cu, moved 1.20 Å)", "another pair of endings ties with the first, in this ranking or in the potential's alone, so its values could have come first"], "bonding": "shortest distance across 2.24 Å (P–Cu, the film's atom first); contacts within 1.17 times their covalent radii and 0.7 Å of both atoms' shortest: P–Cu 5.9 per nm² at 2.24–2.57 Å, P–Al 5.9 per nm² at 2.31–2.65 Å, Ta–Al 11.7 per nm² at 2.59–3.26 Å, Ta–Cu 10.9 per nm² at 2.69–3.24 Å", "structure": {"cell_A": [[0.0, 9.795, 0.0], [-12.187, 0.0, 0.0], [0.0, 0.0, 40.32]], "symbols": "Al Cu Al Cu Cu Al Cu Al Cu Al Al Cu Al Cu Cu Al Cu Al Cu Al Al Cu Al Cu Cu Al Cu Al Cu Al Al Cu Al Cu Cu Al Cu Al Cu Al Al Cu Al Cu Cu Al Cu Al Cu Al Al Cu Al Cu Cu Al Cu Al Cu Al Al Cu Al Cu Cu Al Cu Al Cu Al Al Cu Al Cu Cu Al Cu Al Cu Al Al Cu Al Cu Cu Al Cu Al Cu Al Al Cu Al Cu Cu Al Cu Al Cu Al Al Cu Al Cu Cu Al Cu Al Cu Al Al Cu Al Cu Cu Al Cu Al Cu Al P Ta Ta P P Ta Ta P P Ta Ta P P Ta Ta P P Ta Ta P P Ta Ta P P Ta Ta P P Ta Ta P P Ta Ta P P Ta Ta P P Ta Ta P P Ta Ta P P Ta Ta P P Ta Ta P P Ta Ta P P Ta Ta P P Ta Ta P P Ta Ta P P Ta Ta P P Ta Ta P P Ta Ta P P Ta Ta P P Ta Ta P P Ta Ta P", "substrate_atoms": 120, "positions_from_the_learned_potential_A": [[-4.06, 8.26, 7.38], [-4.06, 1.04, 7.63], [-4.06, 3.6, 8.14], [-6.09, 2.34, 8.5], [-6.09, 4.84, 8.71], [-6.09, 9.75, 8.39], [-6.09, 7.39, 8.71], [-8.12, 6.13, 9.31], [-8.13, 8.74, 9.79], [-8.12, 1.43, 10.02], [-6.09, 3.33, 10.71], [-6.09, 5.99, 10.92], [-6.09, 8.63, 11.22], [-8.13, 7.27, 11.89], [-8.13, 9.79, 12.06], [-8.12, 4.9, 11.96], [-8.12, 2.54, 12.2], [-6.09, 1.21, 12.81], [-6.09, 3.84, 13.12], [-6.09, 6.44, 13.33], [-8.12, 8.28, 14.1], [-4.06, 1.08, 14.31], [-4.06, 3.71, 14.62], [-6.08, 2.39, 15.32], [-6.08, 4.9, 15.44], [-6.07, 0.01, 15.38], [-6.08, 7.43, 15.57], [-8.08, 6.09, 16.2], [-8.1, 8.79, 16.45], [-8.07, 1.53, 16.75], [-6.11, 3.4, 17.55], [-6.09, 5.94, 17.79], [-6.12, 8.64, 17.97], [-8.25, 7.34, 18.54], [-8.21, 0.0, 18.77], [-8.18, 5.01, 19.01], [-8.23, 2.54, 19.03], [-6.36, 1.11, 19.82], [-6.26, 3.86, 19.97], [-6.45, 6.81, 20.06], [-0.0, 8.26, 7.38], [-0.0, 1.04, 7.63], [-0.0, 3.6, 8.14], [-2.03, 2.34, 8.5], [-2.03, 4.84, 8.71], [-2.03, 9.75, 8.39], [-2.03, 7.39, 8.71], [-4.06, 6.13, 9.31], [-4.06, 8.74, 9.79], [-4.06, 1.43, 10.02], [-2.03, 3.33, 10.71], [-2.03, 5.99, 10.92], [-2.03, 8.63, 11.22], [-4.06, 7.27, 11.89], [-4.06, 9.79, 12.06], [-4.06, 4.9, 11.96], [-4.06, 2.54, 12.2], [-2.03, 1.21, 12.81], [-2.03, 3.84, 13.12], [-2.03, 6.44, 13.33], [-4.06, 8.28, 14.1], [-0.0, 1.08, 14.31], [-0.0, 3.71, 14.62], [-2.04, 2.4, 15.3], [-2.07, 4.89, 15.42], [-2.1, 0.05, 15.45], [-2.04, 7.45, 15.59], [-4.08, 6.1, 16.28], [-4.07, 8.73, 16.56], [-4.13, 1.52, 16.8], [-2.23, 3.33, 17.55], [-2.09, 5.93, 17.74], [-2.02, 8.57, 18.06], [-4.09, 7.33, 18.82], [-4.07, 0.0, 18.86], [-4.04, 4.94, 18.97], [-4.1, 2.48, 19.1], [-1.79, 1.02, 19.46], [-1.65, 4.22, 19.8], [-1.14, 6.7, 19.95], [-8.13, 8.26, 7.38], [-8.13, 1.04, 7.63], [-8.12, 3.6, 8.14], [-10.16, 2.34, 8.5], [-10.16, 4.84, 8.71], [-10.16, 9.75, 8.39], [-10.16, 7.39, 8.71], [-12.19, 6.13, 9.31], [-0.0, 8.74, 9.79], [-12.19, 1.43, 10.02], [-10.16, 3.33, 10.71], [-10.16, 5.99, 10.92], [-10.16, 8.63, 11.22], [-0.0, 7.27, 11.89], [-0.0, 9.79, 12.06], [-12.19, 4.9, 11.96], [-0.0, 2.54, 12.2], [-10.16, 1.21, 12.81], [-10.16, 3.84, 13.12], [-10.16, 6.44, 13.33], [0.0, 8.28, 14.1], [-8.12, 1.08, 14.31], [-8.12, 3.71, 14.62], [-10.16, 2.38, 15.21], [-10.11, 4.91, 15.32], [-10.15, 0.04, 15.31], [-10.13, 7.46, 15.51], [-12.18, 6.12, 15.76], [-0.06, 9.02, 16.37], [-12.18, 1.67, 16.87], [-9.93, 3.39, 17.36], [-10.11, 5.9, 17.55], [-10.21, 8.73, 17.7], [-12.16, 7.22, 17.92], [-0.08, 8.95, 19.77], [-12.17, 4.74, 18.1], [-0.02, 2.54, 19.27], [-10.37, 0.98, 19.25], [-10.37, 4.11, 19.61], [-10.5, 7.05, 19.63], [-4.82, 0.74, 32.94], [-8.86, 2.36, 31.72], [-5.38, 2.37, 31.09], [-7.3, 0.73, 30.64], [-4.02, 0.73, 29.69], [-7.76, 2.36, 28.71], [-4.49, 2.37, 27.87], [-6.35, 0.73, 27.4], [-3.05, 0.73, 26.58], [-6.8, 2.35, 25.54], [-3.52, 2.34, 24.71], [-5.39, 0.71, 24.23], [-8.17, 2.35, 23.45], [-5.86, 2.33, 22.4], [-8.57, 0.79, 21.56], [-4.33, 0.72, 21.12], [-10.91, 2.37, 32.94], [-2.77, 4.0, 31.72], [-11.47, 4.0, 31.09], [-1.2, 2.36, 30.64], [-10.12, 2.37, 29.69], [-1.67, 4.0, 28.71], [-10.58, 4.0, 27.87], [-0.26, 2.36, 27.4], [-9.15, 2.36, 26.58], [-0.7, 3.99, 25.54], [-9.62, 3.99, 24.71], [-11.5, 2.37, 24.18], [-2.09, 3.98, 23.49], [-12.04, 3.97, 22.32], [-2.53, 2.4, 21.66], [-10.46, 2.39, 21.2], [-4.82, 7.27, 32.94], [-8.86, 8.89, 31.72], [-5.38, 8.9, 31.09], [-7.3, 7.26, 30.64], [-4.02, 7.26, 29.69], [-7.76, 8.89, 28.71], [-4.49, 8.9, 27.87], [-6.35, 7.26, 27.4], [-3.05, 7.26, 26.58], [-6.81, 8.89, 25.53], [-3.52, 8.9, 24.72], [-5.39, 7.28, 24.23], [-8.18, 8.92, 23.41], [-5.89, 8.9, 22.38], [-8.59, 7.27, 21.62], [-4.4, 7.27, 21.16], [-10.91, 8.9, 32.94], [-2.77, 0.73, 31.72], [-11.47, 0.73, 31.09], [-1.2, 8.89, 30.64], [-10.12, 8.9, 29.69], [-1.67, 0.73, 28.71], [-10.58, 0.73, 27.87], [-0.26, 8.89, 27.4], [-9.15, 8.89, 26.58], [-0.72, 0.73, 25.52], [-9.62, 0.74, 24.71], [-11.49, 8.92, 24.2], [-2.09, 0.68, 23.38], [-12.01, 0.73, 22.29], [-2.48, 8.86, 21.45], [-10.41, 8.94, 21.19], [-4.82, 4.0, 32.94], [-8.86, 5.63, 31.72], [-5.38, 5.63, 31.09], [-7.3, 4.0, 30.64], [-4.02, 4.0, 29.69], [-7.76, 5.63, 28.71], [-4.49, 5.63, 27.87], [-6.35, 4.0, 27.4], [-3.05, 4.0, 26.58], [-6.8, 5.63, 25.54], [-3.52, 5.64, 24.72], [-5.38, 3.98, 24.26], [-8.17, 5.64, 23.45], [-5.86, 5.6, 22.44], [-8.53, 3.98, 21.64], [-4.38, 3.96, 21.22], [-10.91, 5.63, 32.94], [-2.77, 7.26, 31.72], [-11.47, 7.26, 31.09], [-1.2, 5.63, 30.64], [-10.12, 5.63, 29.69], [-1.67, 7.26, 28.71], [-10.58, 7.26, 27.87], [-0.26, 5.63, 27.4], [-9.15, 5.63, 26.58], [-0.71, 7.27, 25.53], [-9.62, 7.27, 24.71], [-11.5, 5.62, 24.21], [-2.08, 7.32, 23.43], [-11.97, 7.29, 22.37], [-2.67, 5.63, 21.76], [-10.43, 5.58, 21.38]], "relaxed_positions_A": [[-4.06, 8.26, 7.38], [-4.06, 1.04, 7.63], [-4.06, 3.6, 8.14], [-6.09, 2.34, 8.5], [-6.09, 4.84, 8.71], [-6.09, 9.75, 8.39], [-6.09, 7.39, 8.71], [-8.12, 6.13, 9.31], [-8.13, 8.74, 9.79], [-8.12, 1.43, 10.02], [-6.09, 3.33, 10.71], [-6.09, 5.99, 10.92], [-6.09, 8.63, 11.22], [-8.13, 7.27, 11.89], [-8.13, 9.79, 12.06], [-8.12, 4.9, 11.96], [-8.12, 2.54, 12.2], [-6.09, 1.21, 12.81], [-6.09, 3.84, 13.12], [-6.09, 6.44, 13.33], [-8.12, 8.28, 14.1], [-4.06, 1.08, 14.31], [-4.06, 3.71, 14.62], [-6.09, 2.4, 15.38], [-6.08, 4.91, 15.48], [-6.07, 0.02, 15.44], [-6.08, 7.44, 15.58], [-8.08, 6.11, 16.26], [-8.1, 8.78, 16.52], [-8.09, 1.57, 16.78], [-6.12, 3.44, 17.63], [-6.09, 5.98, 17.85], [-6.14, 8.72, 18.06], [-8.25, 7.38, 18.66], [-8.29, 0.08, 18.86], [-8.25, 5.04, 19.1], [-8.25, 2.59, 19.08], [-6.37, 1.16, 19.9], [-6.29, 3.9, 20.09], [-6.44, 6.79, 20.16], [-0.0, 8.26, 7.38], [-0.0, 1.04, 7.63], [-0.0, 3.6, 8.14], [-2.03, 2.34, 8.5], [-2.03, 4.84, 8.71], [-2.03, 9.75, 8.39], [-2.03, 7.39, 8.71], [-4.06, 6.13, 9.31], [-4.06, 8.74, 9.79], [-4.06, 1.43, 10.02], [-2.03, 3.33, 10.71], [-2.03, 5.99, 10.92], [-2.03, 8.63, 11.22], [-4.06, 7.27, 11.89], [-4.06, 9.79, 12.06], [-4.06, 4.9, 11.96], [-4.06, 2.54, 12.2], [-2.03, 1.21, 12.81], [-2.03, 3.84, 13.12], [-2.03, 6.44, 13.33], [-4.06, 8.28, 14.1], [0.0, 1.08, 14.31], [0.0, 3.71, 14.62], [-2.06, 2.41, 15.33], [-2.06, 4.92, 15.45], [-2.1, 0.06, 15.5], [-2.07, 7.46, 15.57], [-4.09, 6.12, 16.31], [-4.07, 8.73, 16.66], [-4.12, 1.54, 16.85], [-2.16, 3.36, 17.6], [-2.11, 6.03, 17.75], [-1.99, 8.7, 18.18], [-4.09, 7.4, 18.94], [-4.01, 0.12, 19.0], [-3.96, 4.99, 19.09], [-4.12, 2.58, 19.11], [-1.5, 1.1, 19.74], [-1.54, 3.96, 20.0], [-1.24, 6.63, 20.05], [-8.13, 8.26, 7.38], [-8.13, 1.04, 7.63], [-8.12, 3.6, 8.14], [-10.16, 2.34, 8.5], [-10.16, 4.84, 8.71], [-10.16, 9.75, 8.39], [-10.16, 7.39, 8.71], [-12.19, 6.13, 9.31], [-0.0, 8.74, 9.79], [-12.19, 1.43, 10.02], [-10.16, 3.33, 10.71], [-10.16, 5.99, 10.92], [-10.16, 8.63, 11.22], [-0.0, 7.27, 11.89], [-0.0, 9.79, 12.06], [-12.19, 4.9, 11.96], [-0.0, 2.54, 12.2], [-10.16, 1.21, 12.81], [-10.16, 3.84, 13.12], [-10.16, 6.44, 13.33], [0.0, 8.28, 14.1], [-8.12, 1.08, 14.31], [-8.12, 3.71, 14.62], [-10.14, 2.4, 15.21], [-10.12, 4.92, 15.36], [-10.14, 0.05, 15.36], [-10.11, 7.46, 15.49], [-12.18, 6.15, 15.9], [-0.05, 8.9, 16.36], [-12.18, 1.53, 16.72], [-10.07, 3.37, 17.41], [-10.11, 5.96, 17.57], [-10.21, 8.73, 17.76], [-12.19, 7.3, 18.09], [-0.14, 8.82, 20.12], [-12.18, 4.91, 18.32], [0.06, 2.62, 18.75], [-10.59, 0.87, 19.47], [-10.42, 3.99, 19.77], [-10.51, 7.01, 19.74], [-4.82, 0.65, 33.13], [-8.86, 2.28, 31.91], [-5.38, 2.28, 31.28], [-7.3, 0.65, 30.83], [-4.02, 0.65, 29.88], [-7.76, 2.28, 28.9], [-4.49, 2.28, 28.06], [-6.35, 0.65, 27.58], [-3.05, 0.65, 26.77], [-6.82, 2.28, 25.71], [-3.52, 2.26, 24.9], [-5.4, 0.63, 24.38], [-8.18, 2.27, 23.59], [-5.88, 2.27, 22.54], [-8.59, 0.72, 21.7], [-4.41, 0.61, 21.27], [-10.91, 2.29, 33.13], [-2.77, 3.91, 31.91], [-11.47, 3.92, 31.28], [-1.2, 2.28, 30.83], [-10.12, 2.28, 29.88], [-1.67, 3.91, 28.9], [-10.58, 3.92, 28.06], [-0.26, 2.28, 27.58], [-9.15, 2.28, 26.77], [-0.72, 3.91, 25.72], [-9.61, 3.91, 24.9], [-11.5, 2.29, 24.37], [-2.09, 3.9, 23.65], [-12.05, 3.91, 22.5], [-2.63, 2.3, 21.85], [-10.47, 2.31, 21.37], [-4.82, 7.18, 33.13], [-8.86, 8.81, 31.91], [-5.38, 8.81, 31.28], [-7.3, 7.18, 30.83], [-4.02, 7.18, 29.88], [-7.76, 8.81, 28.9], [-4.49, 8.81, 28.06], [-6.35, 7.18, 27.58], [-3.05, 7.18, 26.77], [-6.83, 8.81, 25.7], [-3.53, 8.81, 24.9], [-5.4, 7.19, 24.39], [-8.21, 8.85, 23.56], [-5.91, 8.8, 22.52], [-8.61, 7.19, 21.76], [-4.39, 7.19, 21.29], [-10.91, 8.82, 33.13], [-2.77, 0.65, 31.91], [-11.47, 0.65, 31.28], [-1.2, 8.81, 30.83], [-10.12, 8.81, 29.88], [-1.67, 0.65, 28.9], [-10.58, 0.65, 28.06], [-0.26, 8.81, 27.58], [-9.15, 8.81, 26.77], [-0.73, 0.65, 25.7], [-9.62, 0.66, 24.9], [-11.5, 8.83, 24.39], [-2.11, 0.61, 23.56], [-12.01, 0.64, 22.5], [-2.51, 8.82, 21.65], [-10.42, 8.85, 21.39], [-4.82, 3.92, 33.13], [-8.86, 5.55, 31.91], [-5.38, 5.55, 31.28], [-7.3, 3.91, 30.83], [-4.02, 3.92, 29.88], [-7.76, 5.55, 28.9], [-4.49, 5.55, 28.06], [-6.35, 3.91, 27.58], [-3.05, 3.91, 26.77], [-6.81, 5.55, 25.71], [-3.52, 5.56, 24.91], [-5.38, 3.9, 24.41], [-8.18, 5.56, 23.59], [-5.88, 5.5, 22.56], [-8.56, 3.9, 21.78], [-4.41, 3.89, 21.31], [-10.91, 5.55, 33.13], [-2.77, 7.18, 31.91], [-11.47, 7.18, 31.28], [-1.2, 5.55, 30.83], [-10.12, 5.55, 29.88], [-1.67, 7.18, 28.9], [-10.58, 7.18, 28.06], [-0.26, 5.55, 27.58], [-9.15, 5.55, 26.77], [-0.73, 7.19, 25.71], [-9.62, 7.19, 24.89], [-11.5, 5.54, 24.39], [-2.1, 7.22, 23.58], [-11.99, 7.19, 22.55], [-2.67, 5.5, 21.9], [-10.43, 5.52, 21.49]], "largest_force_eV_per_A": 0.033}, "notes_on_the_results": {"warnings": ["TaP has few states at its Fermi level, which its faces, strain or doping can therefore move, and it's calculated without spin–orbit coupling.", "The joined cell has rearranged, moving an atom of Cu in CuAl by 1.6 Å, and another search could end elsewhere."]}, "run_times": ["structure search with the learned potential PET-MAD and D3 (216 atoms): 625 s on 16 vCPUs (AMD EPYC).", "r²SCAN+rVV10 relaxation of a slab in our DFT code, 7 runs (96 to 216 atoms): 70 to 1,043 s each on 16 vCPUs (AMD EPYC, Intel Xeon).", "r²SCAN+rVV10 single point of a slab in our DFT code, 3 runs (216 atoms): 577 to 906 s each on 60 vCPUs (Intel Xeon).", "r²SCAN+rVV10 single point of a slab in our DFT code, 4 runs (96 to 120 atoms): 85 to 440 s each on 16 vCPUs (Intel Xeon)."]}